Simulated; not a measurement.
{"formula": "KTl2LuF6", "space_group": "I4/m", "property": "effective masses", "method": {"name": "r²SCAN without spin–orbit coupling or phonons, as the bare bands' conductivity masses, averaged over each edge's carriers at 300 K", "program": "The DFT code and BoltzTraP2 26.3.1"}, "notes": ["A carrier's mass is the harmonic mean over directions.", "The distance to the next band is the least at one k-point, among the states within 0.1 eV of the edge.", "Spin–orbit coupling on its heavy atoms can change the masses markedly.", "r²SCAN puts lutetium's filled 4f level too high, so it may form the valence top here or mix into it, where a real crystal's doesn't.", "Coordinates of k are in the reciprocal axes of the conventional cell.", "The remaining notes are on the crystal's structure and ground state.", "Without spin–orbit coupling, the gap in r²SCAN of a halide of Tl or Pb is typically about 10% too narrow.", "With spin–orbit coupling a gap in r²SCAN is usually too narrow, so it needn't be nearer the real one than the gap without."], "caution": "Some of these results are doubtful; see the notes after them.", "values": {"electron_mass_mₑ": 0.56, "electron_masses_by_direction_mₑ": {"in the ab plane": 0.46, "along c": 0.99}, "electron_density_of_states_mass_mₑ": 0.99, "effective_density_of_conduction_states_at_300_K_per_cm3": 2.5e+19, "conduction_bottom_at": "zone-boundary point k = (0.5, 0.5, 0)", "distance_to_the_next_conduction_band_eV": 0.66, "hole_mass_mₑ": 4.3, "hole_masses_by_direction_mₑ": {"in the ab plane": 9.2, "along c": 2.1}, "hole_density_of_states_mass_mₑ": 5.5, "effective_density_of_valence_states_at_300_K_per_cm3": 3.2e+20, "valence_top_at": "zone-boundary point k = (0, 0, 1)", "distance_to_the_next_valence_band_eV": 0.03}, "structure": {"cell": {"a": 6.369, "c": 9.358}, "sites": [["K", "2a", 0, 0, 0], ["Tl", "4d", 0, 0.5, 0.25], ["Lu", "2b", 0, 0, 0.5], ["F", "4e", 0, 0, 0.2724], ["F", "8h", 0.1993, 0.3529, 0]], "relaxed_in": "r²SCAN", "starting_structure": "a calculated one, made by putting other elements into a structure from the Materials Project or the Crystallography Open Database and relaxing it with the learned potential PET-OMat"}, "ground_state": {"method": "r²SCAN", "program": "dft", "energy_above_hull_meV_per_atom": 37, "magnetic_order": "none"}, "notes_on_the_results": {"notes": ["HSE06 puts the valence top at zone-boundary point k = (0.5, 0.5, 0), so the holes' masses may differ from these."], "on_the_method": {"known_error": "We have no test on bands as narrow as its holes', whose masses depend strongly on the functional, and whose real carriers often hop as small polarons."}}, "run_times": {"this_property": ["r²SCAN single point with band energies, 2 runs (10 atoms, 4×4×4 k-mesh): 7 s (bands at 48 k-points) and 7 s (bands at 34 k-points) on 4 vCPUs (AMD EPYC).", "r²SCAN single point with band energies, 4 runs (10 atoms, 4×4×4 k-mesh): from 5 s (bands at 260 k-points) to 13 s (bands at 320 k-points) on 16 vCPUs, summing to 34 s.", "BoltzTraP2, band interpolation and Boltzmann transport (10 atoms, 7 bands, 546 irreducible k-points): 21 s on 4 vCPUs (Intel Xeon).", "Together these used 11 vCPU-minutes."]}}